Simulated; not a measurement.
{"formula": "VMnCo2", "space_group": "Fm-3m", "property": "orbital make-up of the electronic states", "method": {"name": "r²SCAN, with Löwdin's projections of the states", "program": "our DFT code", "known_error": "In our tests on 61 crystals, our DFT code and VASP agreed within 0.05 eV on a centre and 1 point on a share nine times in ten, but another choice of orbitals often changes a share by 10 to 60% of itself, and typically moves a centre by 0.1 eV, or by 0.3 for an early metal's d and 0.7 for a metal's p."}, "notes": ["Our DFT code projects the states on free atoms' orbitals, made orthogonal by Löwdin's method, and our own script averages over energy, so counts and shares are approximate.", "A shell's centre is the mean energy of the middle 80% of its filled states, over all its element's atoms, and its marks are the means around their 10% and 90% points. Its count includes its share of the bonds, so a formally empty shell has one too.", "Energies are from the Fermi level, and states are counted down to −12 eV, or −17 for V 3d. A shell may have gaps between its marks, so its centre is a mean and needn't be a level. Weight in a distant band can pull a mark far out, and the centre too.", "Densities of states are of both spins, and are converged to about 5%, except beside narrow peaks and in dips. Those at the Fermi level are averaged over about 0.1 eV, so beside a steep edge they take in its tail.", "The rest of the states lies in shells that aren't named, such as most elements' outer s, or in no orbital, as between the atoms. Most metals' empty p shells aren't projected on, so their neighbours' counts and shares take in part of that weight.", "The remaining notes are on the crystal's structure and ground state.", "r²SCAN can give a metal moments that are too large, or that the real one lacks, and can choose the wrong order."], "structure": {"cell": {"a": 5.748}, "sites": [["V", "4a", 0, 0, 0], ["Mn", "4b", 0.5, 0.5, 0.5], ["Co", "8c", 0.25, 0.25, 0.25]], "relaxed_in": "r²SCAN", "starting_structure": "a calculated one from the Alexandria database"}, "values": {"filled_shells": {"V 3d": {"electrons_per_atom": 4.0, "centre_eV": -2.3, "lower_mark_eV": -4.4, "upper_mark_eV": -0.4}, "Mn 3d": {"electrons_per_atom": 5.7, "centre_eV": -2.55, "lower_mark_eV": -4.5, "upper_mark_eV": -1.1}, "Co 3d": {"electrons_per_atom": 7.8, "centre_eV": -2.5, "lower_mark_eV": -4.3, "upper_mark_eV": -1.1}}, "states_at_the_fermi_level_per_eV_per_atom": 0.66, "mean_states_per_eV_per_atom_in_ranges_from_the_fermi_level": {"−1.5 to 0 eV": 1.15, "−0.3 to 0 eV": 0.65, "0 to 0.3 eV": 0.53, "0 to 1.5 eV": 1.18}, "shares_at_the_fermi_level_percent": {"V 3d": 53, "Co 3d": 17, "Mn 3d": 10, "the rest": 20}, "states_at_the_fermi_level_per_eV_per_atom_of_its_element": {"V 3d": 1.38, "Mn 3d": 0.25, "Co 3d": 0.23}}, "ground_state": {"method": "r²SCAN", "program": "our DFT code", "energy_above_hull_meV_per_atom": 0, "magnetic_order": "ferromagnetic"}, "notes_on_the_results": {"notes": ["Within 1.5 eV of the Fermi level the density of states, per eV and atom and averaged over about 0.1 eV, is highest (3.00) at +1.40 eV. Within 1.5 eV of the Fermi level it is lowest (0.39) at −0.55 eV."]}, "run_times": {"this_property": ["Our DFT code, r²SCAN single point with density of states (4 atoms, 11×11×11 k-mesh, 20×20×20 k-mesh for the density of states, spin-polarised): 30 s on 4 vCPUs (Intel Xeon)."]}}